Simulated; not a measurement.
{"formula": "CaSbF5", "space_group": "P2_1/c", "property": "elastic stiffness", "method": {"name": "r²SCAN, from the stresses under strains of about 1% with the atoms relaxed, at 0 K", "program": "dft", "known_error": "In our tests of r²SCAN on semiconductors and insulators without moments, the bulk modulus was typically 6% from the measured one (167 crystals), and the shear modulus 4%, mostly too high (57)."}, "notes": ["The constants are the independent ones, in Voigt's notation, with x along a and y in the plane of a and b.", "The first three moduli are a polycrystal's, as Hill's means of Reuss's and Voigt's bounds, and they give the sound speeds and the Debye temperature. The hydrostatic bulk modulus is a single crystal's, in the limit of zero pressure. The minimum conductivity is Cahill's estimate of what vibrations alone would carry in the same solid fully disordered, at high temperature, and isn't the crystal's.", "An elastically stable crystal can still have unstable vibrations.", "The values leave out spin–orbit coupling.", "The remaining notes are on the crystal's structure and ground state.", "The gap of a halide in r²SCAN is typically 25 to 35% too narrow, by our tests."], "caution": "Some of these results are doubtful; see the notes after them.", "values": {"bulk_modulus_GPa": 29.9, "shear_modulus_GPa": 15.2, "young_modulus_GPa": 39.1, "poisson_ratio": 0.28, "elastically_stable": true, "elastic_constants_GPa": {"C11": 73.9, "C12": 55.1, "C13": 28.3, "C22": 85.2, "C23": 33.8, "C33": 51.8, "C44": 30.8, "C55": 10.7, "C66": 55.6, "C15": -14.2, "C25": -3.8, "C35": -17.4, "C46": 4.1}, "density_g_per_cm3": 4.2, "hydrostatic_bulk_modulus_GPa": 10.3, "bulk_modulus_bounds_GPa": [10.3, 49.5], "shear_modulus_bounds_GPa": [4.8, 25.7], "universal_anisotropy_index": 26, "bulk_over_shear_modulus": 1.96, "young_moduli_along_x_y_z_GPa": [16.3, 15.6, 9.4], "linear_compressibilities_along_x_y_z_per_TPa": [56.8, -52.0, 91.0], "longitudinal_sound_speed_km_per_s": 3.46, "transverse_sound_speed_km_per_s": 1.9, "mean_sound_speed_km_per_s": 2.12, "debye_temperature_K": 259, "minimum_lattice_thermal_conductivity_W_per_m_K": 0.68}, "structure": {"cell": {"a": 5.989, "b": 10.875, "c": 8.046, "beta": 129.18}, "sites": [["Ca", "4e", -0.0061, 0.0123, 0.2477], ["Sb", "4e", 0.4365, 0.748, 0.6577], ["F", "4e", 0.1459, 0.5989, 0.0607], ["F", "4e", 0.1655, 0.5922, 0.5933], ["F", "4e", 0.1413, 0.7335, 0.3415], ["F", "4e", 0.3889, 0.1156, 0.918], ["F", "4e", 0.4071, 0.1232, 0.4379]], "relaxed_in": "r²SCAN", "starting_structure": "a calculated one from the Alexandria database"}, "ground_state": {"method": "r²SCAN", "program": "dft", "energy_above_hull_meV_per_atom": 14, "magnetic_order": "none"}, "notes_on_the_results": {"notes": ["The crystal is so anisotropic that its polycrystal's moduli are only a rough guide.", "Its softest strain costs so little that a small error could make it unstable, so the shear modulus, and all that follows from that, is rough.", "The remaining notes are on the crystal's structure and ground state.", "The crystal's relaxation moved far from the starting structure.", "Started from a learned potential's guess instead, DFT relaxes the crystal into another form, with space group Cmcm and 13.82 Å³ per atom, which is 3 meV per atom lower."]}, "run_times": {"this_property": ["r²SCAN relaxation in a fixed cell for the elastic constants, 9 runs (28 atoms, 48 k-points): from 24 s (5 steps) to 63 s (6 steps) on 16 vCPUs (Intel Xeon), summing to 5.7 min."]}}